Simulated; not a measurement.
{"formula": "SrPtF6", "space_group": "R-3m", "property": "electric field gradients and quadrupole couplings", "method": {"name": "r²SCAN", "program": "dft", "known_error": "In our tests on 74 crystals, 83 quadrupole couplings of various elements lay typically 10% from the measured ones, and within 25% four times in five, though small ones can be far off."}, "notes": ["The gradients are for atoms at rest. Vzz is the tensor's principal value of largest size. A coupling is the size of eQVzz/h, for the isotope's tabulated quadrupole moment Q (Stone, IAEA, INDC(NDS)-0833, 2021).", "Spin–orbit coupling is left out, which can move the gradients at and beside Pt. In our tests it moved some heavy elements' by next to nothing, and Bi's in Bi₂Se₃ by over half.", "The remaining notes are on the crystal's structure and ground state.", "In our tests on compounds of Rh, Ir, Pd, Pt or Au with oxygen or a halogen, the gap in r²SCAN was typically 30 to 50% narrower than HSE06's, which may itself be too wide.", "With spin–orbit coupling a gap in r²SCAN is usually too narrow, so it needn't be nearer the real one than the gap without."], "caution": "The crystal's structure or ground state is in some doubt; see the notes after the results.", "values": {"sites": {"Sr": {"Vzz_1e21_V_per_m2": 1.17, "asymmetry": 0.0, "Vzz_axis": "along c", "isotope": "87Sr", "quadrupole_coupling_size_MHz": 8.61, "highest_NQR_line_MHz": 1.43}, "Pt": {"Vzz_1e21_V_per_m2": null}, "F": {"Vzz_1e21_V_per_m2": 20.9, "asymmetry": 0.24}}}, "structure": {"cell": {"a": 7.232, "c": 7.043}, "sites": [["Sr", "3a", 0, 0, 0], ["Pt", "3b", 0, 0, 0.5], ["F", "18h", 0.119, 0.881, 0.6764]], "relaxed_in": "r²SCAN", "starting_structure": "a calculated one from the Alexandria database"}, "ground_state": {"method": "r²SCAN", "program": "dft", "energy_above_hull_meV_per_atom": 9, "magnetic_order": "none"}, "notes_on_the_results": {"notes": ["In 10²¹ V/m², Vzz comes out as +3.98 (asymmetry 0.00) at Pt. That isn't given as a value, since it's what is left of large parts that cancel, on which our codes have disagreed.", "The remaining notes are on the crystal's structure and ground state.", "The crystal lies 9 meV per atom above another structure of this formula, one from our own calculations in space group R-3."]}, "run_times": {"this_property": ["r²SCAN single point with electric field gradients (8 atoms, 325 k-points): 7 s on 4 vCPUs (AMD EPYC)."]}}